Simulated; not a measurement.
{"formula": "SnF4", "space_group": "I4_1/a", "property": "elastic stiffness", "method": {"name": "r²SCAN, from the stresses under strains of about 1% with the atoms relaxed, at 0 K", "program": "dft", "known_error": "In our tests of r²SCAN on semiconductors and insulators without moments, the bulk modulus was typically 6% from the measured one (167 crystals), and the shear modulus 4%, mostly too high (57)."}, "notes": ["The constants are the independent ones, in Voigt's notation, with x along a and y in the plane of a and b.", "The first three moduli are a polycrystal's, as Hill's means of Reuss's and Voigt's bounds, and they give the sound speeds and the Debye temperature. The hydrostatic bulk modulus is a single crystal's, in the limit of zero pressure. The minimum conductivity is Cahill's estimate of what vibrations alone would carry in the same solid fully disordered, at high temperature, and isn't the crystal's.", "An elastically stable crystal can still have unstable vibrations.", "The values leave out spin–orbit coupling.", "The remaining notes are on the crystal's structure and ground state.", "The gap of a halide in r²SCAN is typically 25 to 35% too narrow, by our tests."], "caution": "Some of these results are doubtful; see the notes after them.", "values": {"bulk_modulus_GPa": 68.9, "shear_modulus_GPa": 28.1, "young_modulus_GPa": 74.2, "poisson_ratio": 0.32, "elastically_stable": true, "elastic_constants_GPa": {"C11": 107, "C12": 23.6, "C13": 54.7, "C33": 181, "C44": 33.0, "C66": 10.8, "C16": 6.2}, "density_g_per_cm3": 5.5, "hydrostatic_bulk_modulus_GPa": 64.4, "bulk_modulus_bounds_GPa": [64.4, 73.4], "shear_modulus_bounds_GPa": [23.4, 32.8], "universal_anisotropy_index": 2.2, "bulk_over_shear_modulus": 2.45, "young_moduli_along_x_y_z_GPa": [85.4, 85.4, 135], "linear_compressibilities_along_x_y_z_per_TPa": [7.17, 7.17, 1.19], "longitudinal_sound_speed_km_per_s": 4.4, "transverse_sound_speed_km_per_s": 2.26, "mean_sound_speed_km_per_s": 2.53, "debye_temperature_K": 331, "minimum_lattice_thermal_conductivity_W_per_m_K": 0.96}, "measured": ["Measured on SnF4 (I4/mmm): density 4.78 g/cm³ (292 K).", "Measured on SnF4 (tetragonal, I4/mmm): density 4.78 g/cm³ (298 K)."], "structure": {"origin_choice": 2, "cell": {"a": 4.906, "c": 9.774}, "sites": [["Sn", "4a", 0, 0.25, 0.125], ["F", "16f", 0.1718, 0.0465, 0.3019]], "relaxed_in": "r²SCAN", "starting_structure": "a calculated one from the Alexandria database"}, "ground_state": {"method": "r²SCAN", "program": "dft", "energy_above_hull_meV_per_atom": 21, "magnetic_order": "none"}, "notes_on_the_results": {"notes": ["The crystal is so anisotropic that its polycrystal's shear modulus, and what follows from that, is only a rough guide.", "The remaining notes are on the crystal's structure and ground state.", "The crystal's relaxation began in space group C2/c with 10 atoms in the primitive cell, and ended within 0.03 Å of the higher symmetry of space group I4_1/a.", "The crystal lies 21 meV per atom above another structure of this formula, a measured one (COD 1528582) in space group I4/mmm."]}, "run_times": {"this_property": ["r²SCAN relaxation in a fixed cell for the elastic constants, 9 runs (10 atoms, 144 k-points): from 6 s to 17 s (both of those: 4 steps) on 16 vCPUs, summing to 86 s."]}}